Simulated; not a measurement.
{"formula": "MnF2", "space_group": "P4_2/mnm", "property": "the electronic and static permittivities, Born charges and optical vibrations at Γ", "method": {"name": "the dielectric response, starting from the crystal as relaxed in PBE", "program": "our DFT code", "run_in": "PBE", "as_run": ["Our DFT code calculated the response to a field and the vibrations at Γ by perturbation theory in PBE, for the relaxed crystal, in its magnetic order."], "by_quantity": ["birefringence: PBE, of the electrons alone, at long wavelengths; in size", "refractive index: PBE, of the electrons alone, at long wavelengths"], "in_general": "Perturbation theory gives the electronic permittivity and, except in most magnets, the Born charges. Where it can't take the ground state's functional, another stands in. Harmonic vibrations give the ions' part. Against measurements, r²SCAN's electronic permittivity was typically 5% off (HSE06's 2%), at worst 31% high or 66% low, and the top frequency 3%. Across 120 crystals, r²SCAN's static permittivity was typically 4% off below 20, and 21% above. Our DFT code gives the electrons' response and force constants. A repeat uses VASP. Our own scripts take slopes where runs give only forces or Berry phases, impose symmetry and sum rules, find the modes, and apply Gonze and Lee's formulas."}, "notes": ["Our DFT code calculated the response to a field and the vibrations at Γ by perturbation theory in PBE, for the relaxed crystal, in its magnetic order."], "values": {"electronic_permittivity": 2.85, "static_permittivity": 9.5, "refractive_index": 1.689, "birefringence": 0.004, "lowest_optical_vibration_at_Γ_in_cm⁻¹": 68, "highest_vibration_at_Γ_without_the_longitudinal_shift_in_cm⁻¹": 436, "highest_vibration_at_Γ_with_the_longitudinal_shift_in_cm⁻¹": 450}, "structure": {"cell": {"a": 4.937, "c": 3.321}, "sites": [["Mn", "2a", 0, 0, 0], ["F", "4f", 0.3035, 0.3035, 0]], "relaxed_in": "PBE", "starting_structure": "a measured one from the Crystallography Open Database"}, "notes_on_the_results": {"notes": ["Electronic permittivity ε∞, with the ions held: 2.86 in the plane of a and b and 2.85 along c, with a mean of 2.85. Well below the gap and above the vibrations, the mean gives a refractive index of 1.689, and the birefringence is 0.004, with the lower index for a field along c.", "Born charges in e, as means over directions: Mn +2.45 (principal values +2.14, +2.57 and +2.65), F −1.23 (principal values −1.68, −1.32 and −0.68).", "Static permittivity, with the ions free and the cell held: 9.46 in the plane of a and b and 9.46 along c, with a mean of 9.46. Of the 6.60 that the ions add to the mean, 2.81 comes from the vibration at 152 cm⁻¹ (kinetic energy 73% F and 27% Mn), 2.21 from that at 239 cm⁻¹ (59% F and 41% Mn) and 1.46 from that at 320 cm⁻¹ (84% F and 16% Mn). The polar vibrations' mean frequency, weighted by what each adds and taken over inverse squares, is 193 cm⁻¹.", "Optical vibrations at Γ, without the longitudinal shift, in cm⁻¹: 68, 112, 152* (×2), 202 (×2), 216, 239* (×2), 239*, 284, 285, 320* (×2), 436. Those marked * are infrared-active. The lowest one's kinetic energy is 100% F, and the highest one's 100% F. With the field that a long polar wave brings, the highest frequency in any direction is 450 cm⁻¹, and that vibration's kinetic energy is 70% F and 30% Mn."]}, "run_times": {"this_calculation": ["Our DFT code, PBE DFPT Γ-point phonons, permittivity and Born charges with their ground state (6 atoms, 180 k-points, 360-point k-mesh for the field's response in a reduced basis, spin-polarised): 46 s on 16 vCPUs (Intel Xeon)."]}}